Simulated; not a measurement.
{"formula": "MoOBr3", "space_group": "P2_1/c", "property": "magnetic ordering temperature, exchange couplings and magnons", "method": {"name": "r²SCAN+U+rVV10 (U = 2.7 eV on Mo) fit to collinear orders' energies, with a classical Monte Carlo", "program": "The DFT code and UppASD 6.0.2", "known_error": "On oxides and fluorides with a U it was mostly too low, and came within a quarter of the measured ordering temperature for 7 of 9 in our first test but only 1 of 11 in a second, where it gave 0.1 to 2 times the measured one, and it was far too high for a ferromagnetic iodide."}, "notes": ["These values belong to the calculated collinear order, which may well not be the real one, and another order would have others.", "The couplings are from the energies of collinear orders, with the relaxed crystal held. 14 runs were made, in cells of up to 40 atoms. The k-meshes have 8 to 20 points.", "The magnons are from linear spin-wave theory without anisotropy.", "The Curie–Weiss temperature is much rougher than an ordering temperature, and can have the wrong sign where couplings compete.", "A coupling's neighbours are the number of such pairs that an atom of its first site has, on average.", "With the same couplings, quantum spins S would have mean-field and Curie–Weiss temperatures (S + 1)/S times as large as these classical ones.", "With a U the couplings and magnons may still be too strong. Classical spins order too low, which can hide that in the temperature.", "The remaining notes are on the crystal's structure and ground state.", "r²SCAN+U+rVV10 can choose the wrong magnetic order, or give one to a crystal that really has none.", "A U can give moments to a compound with one d electron that really has none, as it does the metal SrVO₃, and VO₂, whose ions really pair."], "caution": "The crystal's structure or ground state is in some doubt; see the notes after the results.", "values": {"neel_temperature_K": 11, "mean_field_temperature_K": 38, "curie_weiss_temperature_K": 35, "model_keeps_the_order": true, "magnon_bandwidth_meV": 37, "fastest_magnon_speed_km_per_s": 1.5, "slowest_magnon_speed_km_per_s": 0.77, "mean_spins_with_what_they_induce_μB": {"Mo": 1.0}, "chief_couplings": [{"pair": "Mo–Mo", "distance_Å": 3.87, "neighbours": 2, "spins": "parallel", "J_meV": 1.36}, {"pair": "Mo–Mo", "distance_Å": 3.91, "neighbours": 1, "spins": "parallel", "J_meV": 6.35}, {"pair": "Mo–Mo", "distance_Å": 5.03, "neighbours": 1, "spins": "parallel", "J_meV": 0.34}, {"pair": "Mo–Mo", "distance_Å": 6.61, "neighbours": 2, "spins": "opposed", "J_meV": 0.15}, {"pair": "Mo–Mo", "distance_Å": 6.75, "neighbours": 2, "spins": "opposed", "J_meV": 0.07}, {"pair": "Mo–Mo", "distance_Å": 6.77, "neighbours": 2, "spins": "opposed", "J_meV": -0.11}, {"pair": "Mo–Mo", "distance_Å": 6.96, "neighbours": 2, "spins": "opposed", "J_meV": -0.35}]}, "structure": {"cell": {"a": 3.872, "b": 11.466, "c": 12.081, "beta": 108.4}, "sites": [["Mo", "4e", 0.2001, 0.1188, 0.1188], ["O", "4e", 0.3644, 0.6113, 0.3887], ["Br", "4e", 0.1073, 0.6092, 0.6092], ["Br", "4e", 0.1125, 0.1699, 0.61], ["Br", "4e", 0.3298, 0.1101, 0.3302]], "relaxed_in": "r²SCAN+U+rVV10 (U = 2.7 eV on Mo)", "starting_structure": "a calculated one from the Materials Project"}, "ground_state": {"method": "r²SCAN+U+rVV10", "program": "dft", "energy_above_hull_meV_per_atom": 17, "magnetic_order": "antiferromagnetic", "kind_of_order_is_decided_in_this_method": false}, "notes_on_the_results": {"notes": ["They are fitted to E = −Σ J e·e over pairs of unit vectors, so a positive J favours parallel spins. There are 7 couplings, out to 7.0 Å, which take in those of longer bonds. The fit has no separate term for one bond within that reach, at 5.94 Å, so its coupling is either missing or taken in by others. The fit misses the energies by 0.02 meV per spin, where those energies span 10.0 meV per spin.", "All of one atom's couplings add up to: Mo +9.89 meV. In such a sum each counts as positive where it favours this order. In the model, parallel spins lie 0.48 meV per spin above this order, with the structure held.", "In the model this order is stable against every small turn, so no spiral, canting or other order lies lower.", "The remaining notes are on the crystal's structure and ground state.", "The magnetic order is undecided, since the lowest states are too close to rank with confidence.", "The gap depends on the order: in r²SCAN+U+rVV10 and on the same k-points, another state, with a net moment of 1.0 μB per formula unit, has a gap that is 0.39 eV narrower.", "A U works against bonds between atoms of Mo or W, and favours moments in their place. In this crystal, atoms of Mo or W have moments, and their polyhedra share edges or faces. Not all such neighbours really bond. But if these do, their moments, their couplings and the gap may be false, and a form with shorter bonds may be more stable. An oxide may also seem much more stable than it is: of 36 with such moments, the U lowered the energy above the hull in 28, and by over 100 meV per atom in 11.", "The gap in r²SCAN+U+rVV10 may be too narrow, but a U on Mo or W can also open a gap in a crystal that is really a metal."]}, "run_times": {"this_property": ["r²SCAN+U+rVV10 single point, 14 runs (spin-polarised): from 10 s (20 atoms, 20 k-points) to 36 s (40 atoms, 12 k-points) on 16 vCPUs (Intel Xeon), summing to 4.8 min.", "UppASD, classical Heisenberg Monte Carlo temperature scan with the model's ground state and spin waves (4 spins and 24 couplings per cell, supercells of some thousands of spins): 23 s on 16 vCPUs (AMD EPYC).", "Together these used 82 vCPU-minutes."]}}